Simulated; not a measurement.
{"formula": "Ca4La2Bi3O2", "space_group": "I4/mmm", "property": "orbital make-up of the electronic states", "method": {"name": "r²SCAN+rVV10, with Löwdin's projections of the states", "program": "our DFT code", "known_error": "In our tests on 61 crystals, our DFT code and VASP agreed within 0.05 eV on a centre and 1 point on a share nine times in ten, but another choice of orbitals often changes a share by 10 to 60% of itself, and typically moves a centre by 0.1 eV, or by 0.3 for an early metal's d and 0.7 for a metal's p."}, "notes": ["Our DFT code projects the states on free atoms' orbitals, made orthogonal by Löwdin's method, and our own script averages over energy, so counts and shares are approximate.", "A shell's centre is the mean energy of the middle 80% of its filled states, over all its element's atoms, and its marks are the means around their 10% and 90% points. Its count includes its share of the bonds, so a formally empty shell has one too.", "What a shell has below the lowest energy that is counted, as in the 2s bands of N, O and F, is left out, so its count can be short.", "Energies are from the Fermi level, and states are counted down to −12 eV, or −17 for Bi 6s. A shell may have gaps between its marks, so its centre is a mean and needn't be a level. Weight in a distant band can pull a mark far out, and the centre too.", "Densities of states are of both spins, and are converged to about 5%, except beside narrow peaks and in dips. Those at the Fermi level are averaged over about 0.1 eV, so beside a steep edge they take in its tail.", "The rest of the states lies in shells that aren't named, such as most elements' outer s, or in no orbital, as between the atoms. Most metals' empty p shells aren't projected on, so their neighbours' counts and shares take in part of that weight.", "The empty d shell of Ca is projected on for the shares, and not for the counts.", "The d shells of Ca and La are wide enough to take in part of the neighbours' states, so their weight in the filled states and at the Fermi level can be too high.", "The f shell of La is empty in the free atom, so its count is mixed in from other states, and its weight in the filled states and at the Fermi level depends much on the projection.", "These states are calculated without spin–orbit coupling, which would split Bi 6p."], "values": {"filled_shells": {"La 5d": {"electrons_per_atom": 1.9, "centre_eV": -2.99, "lower_mark_eV": -7.6, "upper_mark_eV": -0.2}, "La 4f": {"electrons_per_atom": 0.2, "centre_eV": -2.81, "lower_mark_eV": -5.3, "upper_mark_eV": -0.4}, "Bi 6s": {"electrons_per_atom": 1.7, "centre_eV": -11.29, "lower_mark_eV": -11.5, "upper_mark_eV": -11.1}, "Bi 6p": {"electrons_per_atom": 4.4, "centre_eV": -2.72, "lower_mark_eV": -3.8, "upper_mark_eV": -1.9}, "O 2p": {"electrons_per_atom": 5.2, "centre_eV": -5.09, "lower_mark_eV": -5.6, "upper_mark_eV": -4.3}}, "states_at_the_fermi_level_per_eV_per_atom": 0.28, "mean_states_per_eV_per_atom_in_ranges_from_the_fermi_level": {"−1.5 to 0 eV": 0.064, "−0.3 to 0 eV": 0.24, "0 to 0.3 eV": 0.35, "0 to 1.5 eV": 0.83}, "shares_at_the_fermi_level_percent": {"La 5d": 71, "Ca 3d": 8, "La 4f": 8, "Bi 6p": 4, "O 2p": 3, "the rest": 6}, "states_at_the_fermi_level_per_eV_per_atom_of_its_element": {"Ca 3d": 0.064, "La 5d": 1.08, "La 4f": 0.12, "Bi 6s": 0.002, "Bi 6p": 0.038, "O 2p": 0.04}}, "structure": {"cell": {"a": 4.76, "c": 25.941}, "sites": [["Ca", "8g", 0, 0.5, 0.0822], ["La", "4e", 0, 0, 0.3089], ["Bi", "2a", 0, 0, 0], ["Bi", "4e", 0, 0, 0.1761], ["O", "4e", 0, 0, 0.3995]], "relaxed_in": "r²SCAN+rVV10", "starting_structure": "a calculated one from the Alexandria database"}, "ground_state": {"method": "r²SCAN+rVV10", "program": "our DFT code", "energy_above_hull_meV_per_atom": 30, "magnetic_order": "none"}, "notes_on_the_results": {"notes": ["Within 1.5 eV of the Fermi level the density of states, per eV and atom and averaged over about 0.1 eV, is highest (3.57) at the upper end of that range. Unaveraged, it is under 0.002, as in a gap or a very light band, from about −1.34 to −1.04 eV."]}, "run_times": {"this_property": ["Our DFT code, r²SCAN+rVV10 single point with density of states, 2 runs (11 atoms, 8×8×8 k-mesh, 14×14×14 k-mesh for the density of states): 43 to 48 s each on 16 vCPUs (AMD EPYC).", "Of these, the runs added for the analysis of the shells (methods run: r²SCAN+rVV10) used 11 vCPU-minutes.", "Of these, the runs added for the analysis of the Fermi level (methods run: r²SCAN+rVV10) used 13 vCPU-minutes.", "A calculation may also rest on runs that weren't added for it."]}}